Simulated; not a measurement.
{"formula": "MnTiO3", "space_group": "R-3", "property": "formation and cohesive energy", "units": {"formation energy": "eV per atom", "cohesive energy": "eV per atom"}, "notes": ["The measured volume is a single paper's, mostly at room temperature, and other papers' can differ from it by 1 or 2%.", "These energies are for 0 K, without zero-point motion, and without spin–orbit coupling unless their method names it.", "The starting structure is a measured one from the Crystallography Open Database, with 10 atoms in the primitive cell.", "The ground states with a U are in PBE+U (U = 3.9 eV on Mn) and r²SCAN+U (U = 1.7 eV on Mn and 1.4 eV on Ti).", "Each ground state has the lowest of a few collinear magnetic orders, which needn't be the real crystal's.", "A method without structure_from relaxed the crystal itself. Its time sums all of its runs on this crystal, with any search of magnetic orders. A method with structure_from starts from that ground state, whose runs its time leaves out, and so does one with relaxed_again_from, which then relaxes the crystal by its own method. Runs on elements and free atoms, which many crystals share, are mostly left out too. Machines differ, so like runs' times can differ severalfold. K-points are counted before symmetry."], "caution": "Some of these results are doubtful; see the notes after them.", "calculated": {"learned potentials": [{"method": "PET-OMATPES (a learned potential that was trained on r²SCAN), at its own relaxed structure and not DFT's", "program": "UPET 0.3.1; MACE 0.3.16; ASE 3.30", "values": {"formation energy": -2.827}, "vCPU_hours": 0.78, "longest_run": "The learned potentials MACE-MPA-0, PET-MAD, PET-OMat and PET-OMATPES, relaxation in each (16 atoms): 50 s on 4 vCPUs (Intel Xeon)"}], "the local density approximation": [{"method": "LDA", "program": "our DFT code", "notes": ["Its PAW files were made for PBE, and in tests two programs' LDA formation energies typically differed by 0.01 eV per atom, and by 0.02 in oxides."], "values": {"formation energy": -2.608}, "magnetic_order": "antiferromagnetic", "vCPU_hours": 0.67, "longest_run": "Our DFT code, LDA single point with band energies (10 atoms, 432 k-points, bands at 53 k-points, spin-polarised): 67 s on 4 vCPUs (Intel Xeon)"}], "GGAs": [{"method": "BLYP", "program": "our DFT code", "values": {"formation energy": -2.542}, "magnetic_order": "antiferromagnetic", "vCPU_hours": 0.31, "longest_run": "Our DFT code, BLYP relaxation (10 atoms, 98 k-points, spin-polarised, 9 steps): 64 s on 4 vCPUs (AMD EPYC)"}, {"method": "PBE", "program": "VASP 6.6.1", "values": {"formation energy": -2.406}, "magnetic_order": "antiferromagnetic"}, {"method": "PBE", "program": "our DFT code", "values": {"formation energy": -2.402}, "magnetic_order": "antiferromagnetic", "vCPU_hours": 0.33, "longest_run": "Our DFT code, PBE relaxation (10 atoms, 98 k-points, spin-polarised, 9 steps): 67 s on 4 vCPUs (AMD EPYC)"}, {"method": "PBEsol", "program": "our DFT code", "values": {"formation energy": -2.432}, "magnetic_order": "antiferromagnetic", "vCPU_hours": 0.46, "longest_run": "Our DFT code, PBEsol single point with band energies (10 atoms, 432 k-points, bands at 52 k-points, spin-polarised): 65 s on 4 vCPUs (Intel Xeon)", "notes_on_the_results": {"notes": ["Its formation energy is from α-Mn (space group I-43m, taken as ferrimagnetic, unlike the real metal), ω-Ti (space group P6/mmm; PBEsol puts this form 14 meV per atom lower than hcp Ti) and O₂ molecules."]}}, {"method": "PBEsol", "program": "VASP 6.6.1", "values": {"formation energy": -2.44}, "magnetic_order": "antiferromagnetic", "notes_on_the_results": {"notes": ["Its formation energy is from α-Mn (space group I-43m, taken as ferrimagnetic, unlike the real metal), ω-Ti (space group P6/mmm; PBEsol puts this form 14 meV per atom lower than hcp Ti) and O₂ molecules."]}}, {"method": "revPBE", "program": "our DFT code", "values": {"formation energy": -2.29}, "magnetic_order": "antiferromagnetic", "vCPU_hours": 0.26, "longest_run": "Our DFT code, revPBE relaxation (10 atoms, 98 k-points, spin-polarised, 9 steps): 34 s on 4 vCPUs (AMD EPYC)"}, {"method": "RPBE", "program": "our DFT code", "values": {"formation energy": -2.291}, "magnetic_order": "antiferromagnetic", "vCPU_hours": 0.31, "longest_run": "Our DFT code, RPBE single point (10 atoms, 7×7×7 k-mesh, spin-polarised): 39 s on 4 vCPUs (Intel Xeon)"}], "GGAs with dispersion forces": [{"method": "BEEF-vdW", "program": "VASP 6.6.1", "values": {"formation energy": -2.496}, "magnetic_order": "antiferromagnetic"}, {"method": "optB86b-vdW", "program": "VASP 6.6.1", "values": {"formation energy": -2.591}, "magnetic_order": "antiferromagnetic", "notes_on_the_results": {"notes": ["Its formation energy is from antiferromagnetic γ-Mn (space group I4/mmm, not its usual form), ω-Ti (space group P6/mmm; optB86b-vdW puts this form 11 meV per atom lower than hcp Ti) and O₂ molecules."]}}, {"method": "optB88-vdW", "program": "VASP 6.6.1", "values": {"formation energy": -2.681}, "magnetic_order": "antiferromagnetic", "notes_on_the_results": {"notes": ["Its formation energy is from antiferromagnetic γ-Mn (space group I4/mmm, not its usual form), hcp Ti (space group P6_3/mmc) and O₂ molecules."]}}, {"method": "PBE+D3", "program": "our DFT code", "caution": "Some of these results are doubtful; see the notes after them.", "values": {"formation energy": -2.473}, "magnetic_order": "antiferromagnetic", "vCPU_hours": 0.44, "longest_run": "Our DFT code, PBE+D3 relaxation (10 atoms, 98 k-points, spin-polarised, 27 steps): 2.4 min on 4 vCPUs (AMD EPYC)", "notes_on_the_results": {"notes": ["Its formation energy is from antiferromagnetic γ-Mn (space group I4/mmm, not its usual form), ω-Ti (space group P6/mmm; PBE+D3 puts this form 15 meV per atom lower than hcp Ti) and O₂ molecules."]}}, {"method": "rev-vdW-DF2", "program": "VASP 6.6.1", "values": {"formation energy": -2.573}, "magnetic_order": "antiferromagnetic", "notes_on_the_results": {"notes": ["Its formation energy is from antiferromagnetic γ-Mn (space group I4/mmm, not its usual form), ω-Ti (space group P6/mmm; rev-vdW-DF2 puts this form 11 meV per atom lower than hcp Ti) and O₂ molecules."]}}, {"method": "revPBE+D3", "program": "our DFT code", "caution": "Some of these results are doubtful; see the notes after them.", "values": {"formation energy": -2.428}, "magnetic_order": "antiferromagnetic", "vCPU_hours": 0.34, "longest_run": "Our DFT code, revPBE+D3 relaxation (10 atoms, 98 k-points, spin-polarised, 23 steps): 75 s on 4 vCPUs (AMD EPYC)", "notes_on_the_results": {"notes": ["Its formation energy is from antiferromagnetic γ-Mn (space group I4/mmm, not its usual form), ω-Ti (space group P6/mmm; revPBE+D3 puts this form 19 meV per atom lower than hcp Ti) and O₂ molecules."]}}, {"method": "rVV10", "program": "VASP 6.6.1", "values": {"formation energy": -2.59}, "magnetic_order": "antiferromagnetic", "notes_on_the_results": {"notes": ["Its formation energy is from antiferromagnetic γ-Mn (space group I4/mmm, not its usual form), hcp Ti (space group P6_3/mmc) and O₂ molecules."]}}, {"method": "vdW-DF-cx", "program": "VASP 6.6.1", "values": {"formation energy": -2.53}, "magnetic_order": "antiferromagnetic", "notes_on_the_results": {"notes": ["Its formation energy is from antiferromagnetic fcc Mn (space group Fm-3m, not its usual form), ω-Ti (space group P6/mmm; vdW-DF-cx puts this form 14 meV per atom lower than hcp Ti) and O₂ molecules."]}}, {"method": "vdW-DF2", "program": "VASP 6.6.1", "values": {"formation energy": -2.743}, "magnetic_order": "antiferromagnetic", "notes_on_the_results": {"notes": ["Its formation energy is from antiferromagnetic γ-Mn (space group I4/mmm, not its usual form), hcp Ti (space group P6_3/mmc) and O₂ molecules."]}}, {"method": "vdW-DF3-opt2", "program": "VASP 6.6.1", "values": {"formation energy": -2.601}, "magnetic_order": "antiferromagnetic", "notes_on_the_results": {"notes": ["Its formation energy is from antiferromagnetic fcc Mn (space group Fm-3m, not its usual form), ω-Ti (space group P6/mmm; vdW-DF3-opt2 puts this form 12 meV per atom lower than hcp Ti) and O₂ molecules."]}}, {"method": "BEEF-vdW, with its ensemble's spread", "program": "VASP 6.6.1", "relaxed_again_from": "r²SCAN+U", "magnetic_order_of_its_ground_state": "antiferromagnetic", "uncertainty_of_the_calculation": {"formation energy": 0.29}, "values": {"formation energy": -2.496}}], "meta-GGAs": [{"method": "LAK", "program": "VASP 6.6.1", "values": {"formation energy": -2.897}, "magnetic_order": "antiferromagnetic", "notes_on_the_results": {"notes": ["Its formation energy is from antiferromagnetic δ-Mn (space group Im-3m, not its usual form), ω-Ti (space group P6/mmm, ferrimagnetic in LAK, unlike the real metal; LAK puts this form 16 meV per atom lower than hcp Ti) and O₂ molecules."]}}, {"method": "MS2", "program": "VASP 6.6.1", "values": {"formation energy": -2.597}, "magnetic_order": "antiferromagnetic", "notes_on_the_results": {"notes": ["Its formation energy is from antiferromagnetic distorted δ-Mn (space group I4/mmm, not its usual form), hcp Ti (space group P6_3/mmc) and O₂ molecules."]}}, {"method": "revTPSS", "program": "VASP 6.6.1", "notes": ["In our tests this functional took one or more elements, which it isn't run on, to energies that seem too low by over 0.1 eV per atom. A compound could do the same."], "values": {"formation energy": -2.459}, "magnetic_order": "antiferromagnetic", "notes_on_the_results": {"notes": ["Its formation energy is from antiferromagnetic γ-Mn (space group I4/mmm, not its usual form), ω-Ti (space group P6/mmm; revTPSS puts this form 11 meV per atom lower than hcp Ti) and O₂ molecules."]}}, {"method": "r²SCAN", "program": "our DFT code", "values": {"formation energy": -2.827, "cohesive energy": 6.11}, "magnetic_order": "antiferromagnetic", "vCPU_hours": 0.77, "longest_run": "Our DFT code, r²SCAN relaxation (10 atoms, 98 k-points, spin-polarised, 8 steps): 38 s on 16 vCPUs (Intel Xeon)", "notes_on_the_results": {"notes": ["Its formation energy is from antiferromagnetic δ-Mn (space group Im-3m, lower in r²SCAN than its usual form), ω-Ti (space group P6/mmm, lower in r²SCAN than its usual form) and O₂ molecules."]}}, {"method": "r²SCAN", "program": "VASP 6.6.1", "values": {"formation energy": -2.842, "cohesive energy": 6.1}, "magnetic_order": "antiferromagnetic", "notes_on_the_results": {"notes": ["Its formation energy is from antiferromagnetic δ-Mn (space group Im-3m, lower in r²SCAN than its usual form), ω-Ti (space group P6/mmm, lower in r²SCAN than its usual form) and O₂ molecules."]}}, {"method": "r²SCAN", "program": "ABINIT 10.8.3", "notes": ["With this program's PAW files, the formation energies of some oxides, nitrides and fluorides lay 0.04 to 0.07 eV per atom from another program's in tests."], "values": {"formation energy": -2.817}, "magnetic_order": "antiferromagnetic", "notes_on_the_results": {"notes": ["Its formation energy is from antiferromagnetic δ-Mn (space group Im-3m, lower in r²SCAN than its usual form), ω-Ti (space group P6/mmm, lower in r²SCAN than its usual form) and O₂ molecules."]}}, {"method": "r²SCAN+D3", "program": "our DFT code", "caution": "Some of these results are doubtful; see the notes after them.", "values": {"formation energy": -2.864}, "magnetic_order": "antiferromagnetic", "vCPU_hours": 1.3, "longest_run": "Our DFT code, r²SCAN+D3 relaxation (10 atoms, 98 k-points, spin-polarised, 23 steps): 2.6 min on 16 vCPUs (AMD EPYC)", "notes_on_the_results": {"notes": ["Its formation energy is from antiferromagnetic δ-Mn (space group Im-3m, not its usual form), ω-Ti (space group P6/mmm; r²SCAN+D3 puts this form 22 meV per atom lower than hcp Ti) and O₂ molecules."]}}, {"method": "r²SCAN+D4", "program": "our DFT code", "values": {"formation energy": -2.887}, "magnetic_order": "antiferromagnetic", "vCPU_hours": 0.66, "longest_run": "Our DFT code, r²SCAN+D4 relaxation (10 atoms, 98 k-points, spin-polarised, 7 steps): 28 s on 16 vCPUs (Intel Xeon)", "notes_on_the_results": {"notes": ["Its formation energy is from antiferromagnetic δ-Mn (space group Im-3m, not its usual form), ω-Ti (space group P6/mmm; r²SCAN+D4 puts this form 18 meV per atom lower than hcp Ti) and O₂ molecules."]}}, {"method": "r²SCAN+rVV10", "program": "our DFT code", "values": {"formation energy": -2.877, "cohesive energy": 6.26}, "magnetic_order": "antiferromagnetic", "vCPU_hours": 0.84, "longest_run": "Our DFT code, r²SCAN+rVV10 relaxation (10 atoms, 98 k-points, spin-polarised, 8 steps): 37 s on 16 vCPUs (AMD EPYC)", "notes_on_the_results": {"notes": ["Its formation energy is from antiferromagnetic δ-Mn (space group Im-3m, lower in r²SCAN+rVV10 than its usual form), ω-Ti (space group P6/mmm, lower in r²SCAN+rVV10 than its usual form) and O₂ molecules."]}}, {"method": "SCAN", "program": "VASP 6.6.1", "values": {"formation energy": -2.834}, "magnetic_order": "antiferromagnetic", "notes_on_the_results": {"notes": ["Its formation energy is from antiferromagnetic δ-Mn (space group Im-3m, not its usual form), ω-Ti (space group P6/mmm, ferrimagnetic in SCAN, unlike the real metal; SCAN puts this form 27 meV per atom lower than hcp Ti) and O₂ molecules."]}}], "functionals with a Hubbard U": [{"method": "PBE+U", "program": "our DFT code", "is_fitted_to_such_measurements": true, "notes": ["The reference energies of O₂, F₂, Cl₂ and each metal with a U, and most values of U, were fitted to measured formation enthalpies, which may have included this crystal's."], "values": {"formation energy": -2.896}, "magnetic_order": "antiferromagnetic", "vCPU_hours": 0.29, "longest_run": "Our DFT code, PBE+U single point with band energies (10 atoms, 7×7×7 k-mesh, bands at 52 k-points, spin-polarised): 35 s on 4 vCPUs (AMD EPYC)"}, {"method": "r²SCAN+U", "program": "our DFT code", "is_fitted_to_such_measurements": true, "notes": ["The reference energies of O₂, F₂, Cl₂ and each metal with a U, and most values of U, were fitted to measured formation enthalpies, which may have included this crystal's."], "values": {"formation energy": -2.84}, "magnetic_order": "antiferromagnetic", "vCPU_hours": 0.63, "longest_run": "Our DFT code, r²SCAN+U single point (10 atoms, 7×7×7 k-mesh, spin-polarised): 40 s on 4 vCPUs (AMD EPYC)"}], "hybrid functionals": [{"method": "B3LYP", "program": "our DFT code", "values": {}, "magnetic_order": "antiferromagnetic", "vCPU_hours": 3.1, "longest_run": "Our DFT code, B3LYP relaxation (10 atoms, 4×4×4 k-mesh, spin-polarised, 8 steps): 3.2 min on 16 vCPUs (AMD EPYC)", "notes_on_the_results": {"notes": ["Its formation energy is from antiferromagnetic δ-Mn (space group Im-3m, not its usual form), hcp Ti (space group P6_3/mmc) and O₂ molecules."]}}, {"method": "HSE06", "program": "our DFT code", "values": {"formation energy": -2.75}, "magnetic_order": "antiferromagnetic", "vCPU_hours": 3.0, "longest_run": "Our DFT code, HSE06 relaxation (10 atoms, 4×4×4 k-mesh, spin-polarised, 5 steps): 2.9 min on 16 vCPUs (AMD EPYC)", "notes_on_the_results": {"notes": ["Its formation energy is from antiferromagnetic δ-Mn (space group Im-3m, not its usual form), ω-Ti (space group P6/mmm, ferrimagnetic in the lowest state that our search found in HSE06, unlike the real metal; HSE06 puts this form 38 meV per atom lower than hcp Ti) and O₂ molecules."]}}, {"method": "HSEsol", "program": "our DFT code", "values": {"formation energy": -2.835}, "magnetic_order": "antiferromagnetic", "vCPU_hours": 3.4, "longest_run": "Our DFT code, HSEsol relaxation (10 atoms, 4×4×4 k-mesh, spin-polarised, 6 steps): 3.5 min on 16 vCPUs (AMD EPYC)", "notes_on_the_results": {"notes": ["Its formation energy is from antiferromagnetic δ-Mn (space group Im-3m, not its usual form), ω-Ti (space group P6/mmm, ferrimagnetic in the lowest state that our search found in HSEsol, unlike the real metal; HSEsol puts this form 27 meV per atom lower than hcp Ti) and O₂ molecules."]}}, {"method": "PBE0", "program": "our DFT code", "values": {}, "magnetic_order": "antiferromagnetic", "vCPU_hours": 3.0, "longest_run": "Our DFT code, PBE0 relaxation (10 atoms, 4×4×4 k-mesh, spin-polarised, 5 steps): 2.1 min on 16 vCPUs (AMD EPYC)", "notes_on_the_results": {"notes": ["Its formation energy is from antiferromagnetic δ-Mn (space group Im-3m, not its usual form), ω-Ti (space group P6/mmm; PBE0 puts this form 12 meV per atom lower than hcp Ti) and O₂ molecules."]}}, {"method": "r²SCAN0", "program": "our DFT code", "values": {}, "magnetic_order": "antiferromagnetic", "vCPU_hours": 4.0, "longest_run": "Our DFT code, r²SCAN0 relaxation (10 atoms, 4×4×4 k-mesh, spin-polarised, 6 steps): 3.5 min on 16 vCPUs (AMD EPYC)", "notes_on_the_results": {"notes": ["Its formation energy is from antiferromagnetic δ-Mn (space group Im-3m, not its usual form), ω-Ti (space group P6/mmm; r²SCAN0 puts this form 25 meV per atom lower than hcp Ti) and O₂ molecules."]}}, {"method": "r²SCANh", "program": "our DFT code", "values": {}, "magnetic_order": "antiferromagnetic", "vCPU_hours": 2.6, "longest_run": "Our DFT code, r²SCANh relaxation (10 atoms, 4×4×4 k-mesh, spin-polarised, 4 steps): 3.0 min on 16 vCPUs (AMD EPYC)", "notes_on_the_results": {"notes": ["Its formation energy is from antiferromagnetic δ-Mn (space group Im-3m, not its usual form), hcp Ti (space group P6_3/mmc) and O₂ molecules."]}}], "the RPA": [{"method": "RPA", "program": "VASP 6.6.1", "structure_from": "r²SCAN+U", "magnetic_order_of_its_ground_state": "antiferromagnetic", "qualified_as": {"formation energy": "from α-Mn, hcp Ti and O₂ molecules"}, "uncertainty_of_the_calculation": {"formation energy": 0.04, "cohesive energy": 0.14}, "notes": ["In our tests on six magnetic compounds with O, S or F and no f element, VASP's RPA missed the measured formation enthalpies by 0.05 eV per atom on average (r²SCAN by 0.08), and bound one of them markedly too weakly.", "The RPA's orbitals, r²SCAN's and not PBEsol's, were chosen here partly because they matched measured energies and volumes slightly better, in tests that may have included this crystal."], "values": {"formation energy": -2.78, "cohesive energy": 5.66}}]}, "without_a_value": [{"methods": ["AM05 in VASP"], "why": "It ran, and gave no value of this that we count. Its report says: Elemental O couldn't be calculated in AM05, so there is no formation energy."}, {"methods": ["r²SCAN-L in VASP"], "why": "Our set-up doesn't run it."}, {"methods": ["OFR2 in VASP"], "why": "Our set-up doesn't run it."}, {"methods": ["AFQMC on cohesion"], "why": "Our set-up doesn't run it: As it's set up here, AFQMC walks closed shells at one k-point, so it takes only an insulator without moments, and this crystal isn't one."}, {"methods": ["diffusion Monte Carlo on cohesion"], "why": "Our set-up doesn't run it: As it's set up here, diffusion Monte Carlo takes only an insulator without moments, and this crystal isn't one."}], "notes_on_the_results": {"notes_on_several_methods": [{"methods": ["BLYP", "PBE", "revPBE", "RPBE", "BEEF-vdW"], "note": "Its formation energy is from α-Mn (space group I-43m, taken as ferrimagnetic, unlike the real metal), hcp Ti (space group P6_3/mmc) and O₂ molecules."}, {"methods": ["PBE+D3", "revPBE+D3", "r²SCAN+D3", "HSE06+D3"], "note": "D3's coefficients change steeply with this crystal's size, which may have given it a false cell, energy, modulus or magnetic order."}]}}